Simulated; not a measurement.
{"formula": "MgFePd14", "space_group": "P4/mmm", "property": "magnetocrystalline anisotropy and orbital moments", "method": {"name": "r²SCAN with spin–orbit coupling, in the projected form, by second variation, summed by tetrahedra", "program": "dft", "known_error": "On 20 ferromagnetic metals in our tests, given their measured structures and orders, it had the measured easy direction for 16 and the anisotropy constant within a factor of two for 10, but another order can reverse its sign. r²SCAN has no unique form for spins that can tilt. On 60 random magnets with small cells, in the DFT code but with smearing, older PAW data and coarser k-meshes, the spin–orbit part in its multicollinear form, which we trust less, differed from the projected form's by a median of 21%, and had the other sign for 6. In the projected form, second variation came within 10% of self-consistent runs for 56 of the 58 of those that had both."}, "notes": ["The anisotropy is for 0 K, and includes the dipolar energy. We haven't tested the orbital moments against measurements.", "An element's sites are numbered as they come in the structure.", "The remaining notes are on the crystal's structure and ground state.", "r²SCAN puts the magnetic metals Cr, Fe and Co too low in energy beside many of their compounds, so one that has been made can seem unstable, most of all where that element is among its competing phases.", "r²SCAN can give a metal moments that are too large, or that the real one lacks, and can choose the wrong order."], "structure": {"cell": {"a": 5.524, "c": 7.782}, "sites": [["Mg", "1a", 0, 0, 0], ["Fe", "1c", 0.5, 0.5, 0], ["Pd", "1b", 0, 0, 0.5], ["Pd", "1d", 0.5, 0.5, 0.5], ["Pd", "2e", 0, 0.5, 0.5], ["Pd", "2f", 0, 0.5, 0], ["Pd", "8r", 0.2524, 0.2524, 0.2448]], "relaxed_in": "r²SCAN", "starting_structure": "a calculated one from the Alexandria database"}, "values": {"anisotropy_constant_MJ_per_m3": -0.39, "anisotropy_energy_meV_per_magnetic_atom": -0.57, "easy_plane_at_right_angles_to": "c", "direction_is_clear_of_the_k_point_error": true, "field_that_turns_it_out_of_the_plane_T": 2.8, "spin_magnetisation_T": 0.34, "orbital_moments_μB": {"spins along c": {"Fe": 0.056, "Pd1": 0.018, "Pd2": 0.036, "Pd3": 0.028, "Pd4": 0.023, "Pd5": 0.033}, "spins along a": {"Fe": 0.062, "Pd1": 0.01, "Pd2": 0.034, "Pd3": 0.035, "Pd4": 0.027, "Pd5": 0.033}}}, "ground_state": {"method": "r²SCAN", "program": "dft", "energy_above_hull_meV_per_atom": 16, "magnetic_order": "ferromagnetic"}, "notes_on_the_results": {"notes": ["Spin–orbit coupling is added to the collinear state by second variation. In r²SCAN the spin moments within atomic spheres are Fe 3.61, Pd1 0.11, Pd2 0.18, Pd3 0.26, Pd4 0.29, Pd5 0.29 μB.", "The spins lie in the plane at right angles to c. Along c they cost 0.57 meV per magnetic atom more, so K = −0.388 MJ/m³, to within about 0.068 from the k-points and how they are summed.", "In meV per magnetic atom, the energy along a less that along c is made of −0.50 from spin–orbit coupling in second variation with smearing, −0.07 from removing the smearing and −0.01 from the dipolar fields between the atoms (without a sample's shape). Half the change in each element's spin–orbit energy is Mg +0.00, Fe −0.18, Pd −0.23. That splits what two elements cause together equally between them, and would add up to the first part if second order were exact.", "Orbital moments are means over a site's atoms, projected on orthogonalised (Löwdin) atomic orbitals, in second variation, and positive where parallel to the atom's spin.", "As a magnet it has no easy axis, and so no magnetic hardness.", "The dipolar part is summed over the spin density of the run without spin–orbit coupling. It leaves out each atom's field on itself, taking an atom to be all the points that lie nearest to it.", "In its projected form, r²SCAN sees the spin density only along the direction that is being tested, so a tilt of the spins away from that direction has no exchange field.", "The finest k-mesh has 1,960 points. The directions' energies are summed on it by tetrahedra, which have no smearing but converge more slowly with the k-mesh. The density, the spin and orbital moments and the elements' shares have a Gaussian smearing of 0.1 eV. The PAW data and the cutoff, of 561 eV, are the defaults of the DFT code."]}, "run_times": {"this_property": ["r²SCAN single point (16 atoms, 245 k-points, spin-polarised): 30 s on 8 vCPUs (Intel Xeon).", "NumPy and SciPy, dipolar sum over the spin density: 8 s on 8 vCPUs (Intel Xeon).", "r²SCAN single point with force-theorem magnetic anisotropy, continued from the converged state (16 atoms, 245 k-points, 1,960-point k-mesh for the non-self-consistent bands, spin-polarised): 5.7 min on 8 vCPUs (Intel Xeon).", "Together these used 51 vCPU-minutes."]}}